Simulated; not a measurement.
{"formula": "IrPdAs", "space_group": "P4/nmm", "property": "electric field gradients and quadrupole couplings", "method": {"name": "r²SCAN", "program": "dft", "known_error": "These runs use's own PAW data, which differ from the ground state's."}, "notes": ["The gradients are for atoms at rest. Vzz is the tensor's principal value of largest size. A coupling is the size of eQVzz/h, for the isotope's tabulated quadrupole moment Q (Stone, IAEA, INDC(NDS)-0833, 2021).", "Spin–orbit coupling is left out, which can move the gradients at and beside Ir. In our tests it moved some heavy elements' by next to nothing, and Bi's in Bi₂Se₃ by over half."], "caution": "Some of these results are doubtful; see the notes after them.", "structure": {"origin_choice": 2, "cell": {"a": 3.946, "c": 6.147}, "sites": [["Ir", "2a", 0.75, 0.25, 0], ["Pd", "2c", 0.25, 0.25, 0.3702], ["As", "2c", 0.25, 0.25, 0.7586]], "relaxed_in": "r²SCAN", "starting_structure": "a calculated one from the Alexandria database"}, "values": {"sites": {"Ir": {"Vzz_1e21_V_per_m2": 6.99, "asymmetry": 0.0, "Vzz_axis": "along c", "isotope": "191Ir", "quadrupole_coupling_size_MHz": 138, "highest_NQR_line_MHz": 68.9}, "Pd": {"Vzz_1e21_V_per_m2": null}, "As": {"Vzz_1e21_V_per_m2": -9.89, "asymmetry": 0.0, "isotope": "75As", "quadrupole_coupling_size_MHz": 74.3, "highest_NQR_line_MHz": 37.2}}}, "ground_state": {"method": "r²SCAN", "program": "dft", "energy_above_hull_meV_per_atom": 74, "magnetic_order": "none"}, "notes_on_the_results": {"notes": ["In 10²¹ V/m², Vzz comes out as −3.11 (asymmetry 0.00) at Pd. That isn't given as a value, since it's what is left of large parts that cancel, on which our codes have disagreed.", "By Löwdin's projections in the DFT code, Ir's d orbitals hold 8.13 electrons, and dxy + dx²−y² − (dxz + dyz)/2 − dz² is −0.16, with z along the axis of Vzz. These counts move charge from anions to cations, so they compare only between sites with like neighbours, and to about 0.03 electron. A positive imbalance makes Vzz more positive, but uneven p orbitals, which aren't counted, often outweigh it.", "The gradient at Ir is less sure than the known error says.", "At As, a coarser mesh of k-points may change the gradient by up to a quarter, or by 0.04 × 10²¹ V/m² where it is small."]}, "run_times": {"this_property": ["r²SCAN single point with electric field gradients (6 atoms, 4,050 k-points): 50 s on 4 vCPUs (Intel Xeon).", "r²SCAN single point with electric field gradients on a coarser k-mesh as a check (6 atoms, 1,792 k-points): 45 s on 4 vCPUs (Intel Xeon).", "r²SCAN single point (6 atoms, 968 k-points): 21 s on 4 vCPUs (Intel Xeon).", "Together these used 7.7 vCPU-minutes."]}}